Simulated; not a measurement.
{"formula": "MoO3", "space_group": "P2_1/m", "property": "point defect", "of": {"defect": "N on O's site", "site": ["O", "2e", 0.2275, 0.25, 0.4517]}, "method": {"name": "HSE06 supercell at one k-point, with the atoms relaxed from where r²SCAN+rVV10 left them after a search in PBEsol, and corrected for its size, with r²SCAN+rVV10's changes of energy in a larger supercell of 144 atoms", "program": "VASP 6.6.1, with our DFT code for the band gap and the permittivities, and pydefect 0.10.1 for the correction", "known_error": "Only two deep acceptors' levels were checked, which were 0.06 and 0.13 eV deeper than measured; those tests had no larger supercell and no relaxation in the hybrid."}, "notes": ["In such a compound of Mo, HSE06's gap may be too wide as well as too narrow, and the levels' depths err with it.", "The remaining notes are on the crystal's structure and ground state.", "The gap in r²SCAN+rVV10 is typically 20 to 30% too narrow, by our tests."], "caution": "Some of these results are doubtful; see the notes after them.", "structure": {"cell": {"a": 3.906, "b": 3.677, "c": 7.076, "beta": 103.56}, "sites": [["Mo", "2e", 0.1672, 0.25, 0.2102], ["O", "2e", 0.2275, 0.25, 0.4517], ["O", "2e", 0.5961, 0.25, 0.1778], ["O", "2e", 0.9438, 0.25, 0.8674]], "relaxed_in": "r²SCAN+rVV10", "starting_structure": "a calculated one from the Materials Project"}, "values": {"host_band_gap_eV": 3.54, "stable_charges": [3, 1, -1], "further_charges_may_be_stable": true, "transition_levels": [{"charges": "+3/+1", "above_valence_band_eV": 1.95, "below_conduction_band_eV": 1.6}, {"charges": "+1/-1", "above_valence_band_eV": 2.17, "below_conduction_band_eV": 1.37}]}, "ground_state": {"method": "r²SCAN+rVV10", "program": "our DFT code", "energy_above_hull_meV_per_atom": 24, "magnetic_order": "none"}, "notes_on_the_results": {"notes": ["Charges from +3 to −1 were calculated, in a supercell of 72 atoms whose images lie 9.6 Å apart. There, at one mean-value k-point, away from Γ, VASP relaxed 91 defect structures with PBEsol, and then, with r²SCAN+rVV10, the best at each charge that the defect held. A relaxation stops, often at its first step in the second functional, once it is predicted to gain under 4 meV more in the first or 8 meV in the second, and that gain is counted. One that runs out of steps may have up to 50 meV left. The size correction (after Kumagai and Oba) uses a static permittivity of 6 to 29 by axis. Each of three sites of O had its own search through the charges. The numbers here are for the site O1, on which the defect costs least in r²SCAN+rVV10, to within 0.05 eV, at a charge of +1.", "VASP then relaxed the perfect cell and six of the defect's structures in HSE06, on the same lattice but without dispersion forces. The perfect cell's atoms moved by up to 0.05 Å, which gained 0.55 eV, and the defect's structures were given the same moves beforehand. The valence-band top is the perfect cell's highest level, moved by r²SCAN's step from its k-point to the true top. The gap of 3.54 eV is HSE06's by our DFT code on r²SCAN's structure, plus the 0.26 eV by which relaxing widened it at the cell's k-point.", "With r²SCAN+rVV10, VASP also relaxed the states that are stable or nearly so in a larger supercell, of 144 atoms whose images lie 12.2 Å apart, and corrected them likewise. That changed their energies by −0.54 eV at +3, −0.09 eV at +2, −0.05 eV at +1, −0.05 eV at 0 and +0.01 eV at −1. HSE06 wasn't run in that cell, and its energies at those charges are given the same changes.", "As the Fermi level rises through the gap, the defect's charge goes from +3 to +1, then −1. (+3/+1) lies 1.95 eV above the valence-band top and 1.60 eV below the conduction-band bottom. It takes more than one electron at once (negative U), and there the charge +2 lies 0.20 eV higher. (+1/−1) lies 2.17 eV above the valence-band top and 1.37 eV below the conduction-band bottom. It takes more than one electron at once (negative U), and there the charge 0 lies 0.24 eV higher.", "Counting from the valence-band top, the study from r²SCAN+rVV10's energies, in HSE06's gap of 3.28 eV on r²SCAN's structure, has (+3/+1) at 1.67 eV; (+1/−1) at 2.08 eV.", "At a charge of −1, it has 1 Mo at 1.62 Å, where O had 1 Mo at 1.65 Å. At a charge of +1, it has 1 O at 1.31 Å and 1 Mo at 1.79 Å, where O had 1 Mo at 1.65 Å, and lies 0.8 Å off the site, and one O atom has moved 0.8 Å towards the defect's site. At a charge of +3, it has 1 O at 1.13 Å, where O had 1 Mo at 1.65 Å (of which 1 Mo is now 1.90 Å away), and one O atom has moved 2.3 Å towards the defect's site.", "The defect's own relaxation in HSE06 gained 0.28 eV at +3, 0.10 eV at +2, 0.08 eV at +1, 0.09 eV at 0 and 0.01 eV at −1.", "The following capture's numbers are only for information, and aren't settled, since one of its two states isn't counted as stable. At a charge of −1 the defect can capture a hole from the valence-band top, which frees 1.94 eV. The atoms then move, by 6.1 amu^½ Å in mass-weighted distance, and give 1.05 eV to phonons, so the emission peaks at 0.89 eV. Of that relaxation, 0.25 eV is the correction for the cell's size, mostly for the ions' polarisation beyond it. The motion and its forces are only those within the cell. By the forces that set off that motion, the phonons' mean energy is 74 meV, and so the Huang–Rhys factor is 14. That makes the band 0.66 eV wide at half its height in the cold, and 0.70 eV at 300 K. The two states' parabolas cross 0.19 eV up, which is the classical barrier to capture without light. Any error in HSE06's gap passes into these energies. This capture is at the level (0/−1), 1.94 eV above the valence-band top and 1.61 eV below the conduction-band bottom. That isn't among the levels above, since the state at a charge of 0 misses being stable by 0.24 eV where it comes nearest. In that state, with one unpaired electron and 65% of the atoms' spin on one Mo, it has 1 O at 1.28 Å and 1 Mo at 1.77 Å, where O had 1 Mo at 1.65 Å, and lies 0.8 Å off the site, and one O atom has moved 0.8 Å towards the defect's site.", "The levels on the other sites are only for information, and are from r²SCAN+rVV10's energies in the first supercell, counted from HSE06's valence-band top. On O3 it costs 0.42 eV more in mid-gap, and has (+3/+2) at 0.66 eV; (+2/0) at 1.48 eV; (0/−1) at 1.76 eV. On O2 it costs 0.11 eV more in mid-gap, and has (+3/+2) at 1.38 eV; (+2/+1) at 1.79 eV; (+1/0) at 1.88 eV; (0/−1) at 1.92 eV.", "No charge more positive than +3 was calculated, though it may reach one, so a level may be missing. Only the nearest neighbours are listed, so longer bonds may be left out. An element's sites are numbered in the order in which the structure lists them.", "The remaining notes are on the crystal's structure and ground state.", "The crystal lies 24 meV per atom above another structure of this formula, in space group P2_1/c."]}, "run_times": {"this_property": ["Our DFT code, r²SCAN single point, 2 runs (8 atoms): 6 s (90 k-points) and 10 s (384 k-points) on 4 vCPUs (AMD EPYC).", "Our DFT code, r²SCAN single point with band energies, 4 runs (8 atoms): from 7 s (90 k-points, bands at 32 k-points) to 10 s (192 k-points, bands at 4 k-points) on 4 vCPUs (AMD EPYC), summing to 33 s.", "Our DFT code, HSE06 single point with band energies (8 atoms, 90 k-points, bands at 7 k-points): 35 s on 16 vCPUs (AMD EPYC).", "Our DFT code, r²SCAN DFPT Γ-point phonons, permittivity and Born charges with their ground state (8 atoms, 90 k-points, further k-points of its own for the field's response): 23 s on 4 vCPUs (Intel Xeon 6975P-C).", "pydefect, finite-size charge corrections, 111 runs: 2 to 4 s each on 4 vCPUs (AMD EPYC), summing to 4.1 min.", "Its runs, timed or not, include those on the perfect crystal, and the semilocal search for the defect's structures."]}}